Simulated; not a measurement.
{"formula": "Al2Ge2O7", "space_group": "C2/c", "property": "point defect", "of": {"defect": "Sb on Ge's site"}, "method": {"name": "r²SCAN supercell at one k-point, searched from several starting structures in PBEsol, relaxed in VASP, given its energies by single points in our DFT code, corrected for its size, and set against HSE06's band edges", "program": "VASP 6.6.1 for the supercells' structures, with our DFT code for their energies, our DFT code for the band edges and the permittivity, and pydefect 0.10.1 for the correction", "known_error": "Twenty donors' levels were 0.15 eV from measured ones on average, but the seven deeper than 0.1 eV were 0.4 off and the worst 1.4; formation energies were 0.5 eV off for Schottky and Frenkel pairs, nearly all in halides, and a like calculation of neutral oxygen vacancies was 0.8 eV off. All those tests but the oxygen vacancies' had VASP's energies for the supercells, and not our DFT code's. The cells weren't relaxed again in our DFT code, which would usually change the energies only slightly. A capture's relaxation and emission peak are more sensitive to that."}, "notes": ["Charges from +1 to −1 were calculated, in a supercell of 88 atoms whose images lie 9.8 Å apart. There, at one mean-value k-point, away from Γ, VASP relaxed ten defect structures with PBEsol, and then, with r²SCAN, the best at each charge that the defect held. A relaxation stops, often at its first step in the second functional, once it is predicted to gain under 4 meV more in the first or 8 meV in the second, and that gain is counted. One that runs out of steps may have up to 50 meV left. The size correction (after Kumagai and Oba) uses a static permittivity of 6.1 to 9.1 by axis.", "The remaining notes are on the crystal's structure and ground state.", "The gap in r²SCAN is typically 20 to 30% too narrow, by our tests."], "caution": "Some of these results are doubtful; see the notes after them.", "values": {"host_band_gap_eV": 5.62, "stable_charges": [1, 0, -1], "transition_levels": [{"charges": "+1/0", "above_valence_band_eV": 3.74, "below_conduction_band_eV": 1.88}, {"charges": "0/-1", "above_valence_band_eV": 3.82, "below_conduction_band_eV": 1.8}], "formation_energy_with_fermi_level_at_valence_band_top_eV": {"+1": -1.46, "0": 2.28, "-1": 6.11}, "formation_energy_with_fermi_level_in_mid_gap_eV": 1.35, "growth_for_these_energies": {"favours_the_defect": "most", "chemical_potentials_from_elements_at_0_K_eV": {"Sb": -0.4, "Ge": -1.25}, "in_equilibrium_with": ["the phases into which the crystal would decompose, in its place", "solid Al₂GeO₅ (structure by analogy)", "solid AlSbO₃ from Alexandria", "solid AlGeSbO₆ from our own calculations"]}, "unpaired_electrons": {"+1": 0, "0": 1, "-1": 0}, "capture_of_a_carrier": {"charge_before": 0, "captures": "hole", "zero_phonon_line_eV": 3.74, "relaxation_energy_eV": null, "mean_phonon_energy_meV": null, "huang_rhys_factor": null, "classical_barrier_to_nonradiative_capture_eV": null, "emission_peak_if_radiative_eV": null, "emission_width_at_300_K_eV": null}}, "structure": {"cell": {"a": 7.159, "b": 7.742, "c": 9.716, "beta": 110.5}, "sites": [["Al", "8f", 0.1706, 0.0769, 0.4788], ["Ge", "8f", 0.2406, 0.2518, 0.7945], ["O", "4e", 0, 0.6657, 0.25], ["O", "8f", 0.1008, 0.0831, 0.1026], ["O", "8f", 0.2111, 0.2723, 0.3714], ["O", "8f", 0.2135, 0.4314, 0.1016]], "relaxed_in": "r²SCAN", "starting_structure": "a measured one from the Crystallography Open Database"}, "ground_state": {"method": "r²SCAN", "program": "our DFT code", "energy_above_hull_meV_per_atom": 28, "magnetic_order": "none"}, "notes_on_the_results": {"notes": ["Aligned by the mean electrostatic potential, HSE06's valence-band top lies 0.86 eV below r²SCAN's, and its conduction-band bottom 0.30 eV above r²SCAN's, whose gap is 4.46 eV with the supercell's settings. Unless it is said below, a deep level stays put while those edges move, so its depth changes by that edge's shift.", "The formation energies and levels are from single points in our DFT code with r²SCAN, at the same k-point, on the structures that VASP relaxed: the perfect cell's and the defect's at charges of +1, 0 and −1. The elements' energies are our DFT code's too, as the chemical potentials are. The structures, the spins, the orbitals that decide which states count and the relaxation that follows a capture are VASP's. So are r²SCAN's own gap and band edges above, and the energy by which the perfect crystal traps a carrier, which therefore compares only roughly with the energies here.", "At a charge of +1, it has 4 O at 1.85 to 1.89 Å, where Ge had 4 O at 1.70 to 1.77 Å. At a charge of 0, with one unpaired electron and 90% of the atoms' spin on three O and one Sb, it has 4 O at 1.92 to 1.99 Å, where Ge had 4 O at 1.70 to 1.77 Å. At a charge of −1, it has 4 O at 2.00 to 2.13 Å, where Ge had 4 O at 1.70 to 1.77 Å, and lies 0.5 Å off the site, and one O atom has moved 1.3 Å off its site.", "These energies put the crystal 28 meV per atom above its competing phases of other formulas, which is within the functional's error, so it is taken as level with them, which narrows the chemical potentials' range or fixes them.", "At a charge of 0 the defect can capture a hole from the valence-band top, which frees 3.74 eV. The energy that the atoms then give to phonons is too sensitive to the small forces that were left on the initial structure, so it isn't given, and nor is what follows from it. Any error in HSE06's gap passes into these energies. The hole is taken from its band's edge, though by this method it first traps itself in this crystal, by 1.00 eV, which would lower the zero-phonon line by as much.", "O₂ is taken as no richer than at 1000 K and 1 bar, and all else is at 0 K. With the Fermi level less than 1.46 eV above the valence-band top its energy is below zero, so it would form until it had pushed the Fermi level back.", "The charge 0 is stable by only 0.04 eV, which is within this method's error, so it may not be stable at all. Only the nearest neighbours are listed, so longer bonds may be left out. HSE06 often makes so wide a gap too narrow, by a few tenths of an eV or, in the widest, by over 2 eV, so levels may lie further from one edge or both than is given, and one just inside the true gap may be missed. The edges' error also passes into the formation energies of charged states, and of those with a shallow or localised carrier."]}, "run_times": {"this_property": ["Our DFT code, r²SCAN single point, 5 runs: from 7 s (22 atoms, 45 k-points) to 67 s (88 atoms, 1 k-point, charged cell) on 4 vCPUs, summing to 2.9 min.", "Our DFT code, HSE06 single point with band energies (22 atoms, 30 k-points, bands at 1 k-point): 48 s on 16 vCPUs (AMD EPYC).", "Our DFT code, r²SCAN single point with band energies (22 atoms, 75 k-points, bands at 4 k-points): 14 s on 4 vCPUs (AMD EPYC).", "Our DFT code, r²SCAN DFPT Γ-point phonons, permittivity and Born charges with their ground state (22 atoms, 45 k-points, further k-points of its own for the field's response): 35 s on 16 vCPUs (AMD EPYC).", "pydefect, finite-size charge corrections, 11 runs: 2 s each on 4 vCPUs, summing to 22 s.", "Its runs, timed or not, include those on the perfect crystal, and any on an element, but not those behind its hull of competing phases."]}}